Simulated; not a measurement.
{"formula": "Ti2MoMn", "space_group": "P4/mmm", "property": "plasma frequency and Fermi velocity", "method": {"name": "r²SCAN", "program": "The DFT code and BoltzTraP2 26.3.1", "known_error": "In our tests on 28 metals, its plasma frequencies missed the measured ones by 13% in the median and were mostly too high, most of all in the magnets Fe and FeSn, at 1.7 and 2.6 times the measured."}, "notes": ["BoltzTraP2 interpolated the bands from 2646 irreducible k-points. The sums over the Fermi surface are at 300 K, without spin–orbit coupling. The plasma frequency is Drude's, unscreened. All electrons are taken to have one mean free path λ, which isn't calculated. Correlations that make electrons heavier are left out.", "These are the figures of the magnetic order that is given, and can change much with that order.", "The remaining notes are on the crystal's structure and ground state.", "r²SCAN can give a metal moments that are too large, or that the real one lacks, and can choose the wrong order."], "values": {"plasma_frequency_eV": 3.69, "rms_fermi_velocity_1e5_m_per_s": 2.52, "resistivity_times_mean_free_path_1e-16_ohm_m2": 9.99, "lowest_plasma_frequency_eV": 1.82, "highest_plasma_frequency_eV": 4.33, "resistivity_times_mean_free_path_along_best_axis_1e-16_ohm_m2": 7.26, "resistivity_times_mean_free_path_along_worst_axis_1e-16_ohm_m2": 40.2}, "structure": {"cell": {"a": 3.185, "c": 6.178}, "sites": [["Ti", "2g", 0, 0, 0.2414], ["Mo", "1c", 0.5, 0.5, 0], ["Mn", "1d", 0.5, 0.5, 0.5]], "relaxed_in": "r²SCAN", "starting_structure": "a calculated one from the Alexandria database"}, "ground_state": {"method": "r²SCAN", "program": "dft", "energy_above_hull_meV_per_atom": 28, "magnetic_order": "antiferromagnetic"}, "notes_on_the_results": {"notes": ["The plasma frequency is 4.33 eV in the ab plane and 1.82 along c, with a root mean square of 3.69. On their own k-mesh, these sums have 1.28 states per eV and atom at the Fermi level.", "The resistivity times λ is 7.26 × 10⁻¹⁶ Ω m² in the ab plane and 40.2 along c, with a harmonic mean of 9.99.", "The remaining notes are on the crystal's structure and ground state.", "Another structure of this formula, one built by analogy with a form of Ti₂MoNi, in space group Fm-3m, lies 23 meV per atom below the crystal."]}, "run_times": {"this_property": ["r²SCAN single point with band energies, 13 runs (8 atoms, 676 k-points, spin-polarised): from 12 s (bands at 72 k-points) to 28 s (bands at 661 k-points) on 16 vCPUs (AMD EPYC), summing to 4.5 min.", "BoltzTraP2, band interpolation and Boltzmann transport, 5 runs (8 atoms, 22 bands): from 8 s (72 irreducible k-points) to 61 s (2,646 irreducible k-points) on 4 vCPUs (AMD EPYC), summing to 1.7 min.", "Together these used 78 vCPU-minutes."]}}